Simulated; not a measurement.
{"formula": "UCrC2", "space_group": "Pnma", "property": "magnetic ordering temperature, exchange couplings and magnons", "method": {"name": "r²SCAN linear response, with a classical Monte Carlo", "program": "The DFT code and UppASD 6.0.2"}, "notes": ["The spins are turned slightly, with all the electrons free to relax, and the energy is mapped on E = −Σ J e·e over pairs of unit vectors, so a positive J favours parallel spins.", "The response is on a k-mesh of 512 points, with 172 empty bands and a smearing of 0.1 eV.", "The Curie–Weiss temperature is much rougher than an ordering temperature, and can have the wrong sign where couplings compete.", "A coupling's neighbours are the number of such pairs that an atom of its first site has, on average.", "The values leave out spin–orbit coupling.", "The remaining notes are on the crystal's structure and ground state.", "r²SCAN puts the magnetic metals Cr, Fe and Co too low in energy beside many of their compounds, so one that has been made can seem unstable, most of all where that element is among its competing phases.", "In our tests against measurement, r²SCAN bound uranium's carbides too weakly, by 0.05 to 0.3 eV per atom, and most where they have least carbon.", "DFT can miss strong correlation in the 5f bands of uranium, so the real states at the Fermi level may be quite different.", "r²SCAN can give a metal moments that are too large, or that the real one lacks, and can choose the wrong order."], "caution": "Some of these results are doubtful; see the notes after them.", "structure": {"cell": {"a": 5.439, "b": 3.218, "c": 10.714}, "sites": [["U", "4c", 0.0806, 0.25, 0.1416], ["Cr", "4c", 0.422, 0.25, 0.9004], ["C", "4c", 0.1621, 0.25, 0.7523], ["C", "4c", 0.233, 0.25, 0.4885]], "relaxed_in": "r²SCAN", "starting_structure": "a calculated one from the Materials Project"}, "values": {"neel_temperature_K": 296, "mean_field_temperature_K": 486, "curie_weiss_temperature_K": -525, "model_keeps_the_order": true, "magnon_bandwidth_meV": 232, "fastest_magnon_speed_km_per_s": 72, "mean_spins_with_what_they_induce_μB": {"Cr": 1.14}, "chief_couplings": [{"pair": "Cr–Cr", "distance_Å": 2.8, "neighbours": 2, "spins": "opposed", "J_meV": -40.3}, {"pair": "Cr–Cr", "distance_Å": 3.22, "neighbours": 2, "spins": "parallel", "J_meV": 0.17}, {"pair": "Cr–Cr", "distance_Å": 4.22, "neighbours": 2, "spins": "opposed", "J_meV": -14.8}, {"pair": "Cr–Cr", "distance_Å": 5.31, "neighbours": 4, "spins": "opposed", "J_meV": -1.9}, {"pair": "Cr–Cr", "distance_Å": 5.31, "neighbours": 2, "spins": "opposed", "J_meV": 1.6}, {"pair": "Cr–Cr", "distance_Å": 5.35, "neighbours": 2, "spins": "opposed", "J_meV": -6.9}, {"pair": "Cr–Cr", "distance_Å": 5.9, "neighbours": 4, "spins": "parallel", "J_meV": -3.3}, {"pair": "Cr–Cr", "distance_Å": 6.63, "neighbours": 4, "spins": "parallel", "J_meV": 1.4}, {"pair": "Cr–Cr", "distance_Å": 6.83, "neighbours": 2, "spins": "opposed", "J_meV": -2.5}]}, "ground_state": {"method": "r²SCAN", "program": "dft", "energy_above_hull_meV_per_atom": 15, "magnetic_order": "antiferromagnetic"}, "notes_on_the_results": {"notes": ["With all its spins parallel, the crystal lies 56 meV per spin above this order in r²SCAN, which is far less than in the model. So its spins don't follow the model, and none of these values can be relied on.", "In this calculation it is a metal.", "All of one atom's couplings add up to: Cr +126 meV. In such a sum each counts as positive where it favours this order. The model fades them out between 7 and 14 Å, and each sum is of the faded ones, though the chief couplings are given whole. In the model, parallel spins lie 131 meV per spin above this order, with the structure held.", "This order isn't quite stable in the model, but cooling it in UppASD finds nothing that is lower by a thousandth of its energy.", "In one direction its order has next to no stiffness, since its layers or chains are hardly coupled or since couplings cancel, and a lone layer or chain of such spins never quite orders. So the Monte Carlo's figure is only an estimate: the temperature at which the order spreads across the finite sample that was simulated, or across one of its layers. Whether and where the real crystal orders would depend on its anisotropy and on quantum fluctuations, which are left out.", "The magnons are from linear spin-wave theory without anisotropy. The long waves' speed in the slowest direction couldn't be settled. The higher magnons would be broadened by the electrons' spin flips.", "Moments this small change their size as they turn, which the model leaves out, so the temperatures may be wrong by a factor of two or more.", "The remaining notes are on the crystal's structure and ground state.", "Learned potentials relaxed some other structures of this formula and put them higher, and DFT didn't calculate them, so one may still be lower.", "Spin–orbit coupling takes the ground state's density of states at the Fermi level from 0.42 to 0.60 per eV per atom. So large a change may come from a sharp peak, and is then unreliable."]}, "run_times": {"this_property": ["r²SCAN single point (16 atoms, 80 k-points, spin-polarised, light settings): 1.9 min on 4 vCPUs (AMD EPYC).", "r²SCAN single point with exchange couplings (16 atoms, 512 k-points, spin-polarised): 78 min on 16 vCPUs (AMD EPYC).", "UppASD, classical Heisenberg Monte Carlo temperature scan with the model's ground state and spin waves (4 spins and 488 couplings per cell, supercells of some thousands of spins): 26 s on 16 vCPUs (Intel Xeon).", "Together these used 21 vCPU-hours."]}}